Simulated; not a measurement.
{"formula": "NiWO4", "space_group": "P2/c", "property": "a first look at the phonon spectrum and its stability", "method": {"name": "harmonic phonons in a learned potential, starting from the crystal as relaxed in r²SCAN+U (U = 2.4 eV on Ni and 3 eV on W)", "program": "the learned potential PET-OMat", "settings": {"potential": "PET-OMat"}, "run_in": "PET-OMat", "by_quantity": ["standard entropy: PET-OMat, harmonic, on a structure that the potential relaxed and DFT didn't, at 298 K", "heat capacity: PET-OMat, harmonic, at constant volume, on a structure that the potential relaxed and DFT didn't, at 298 K", "highest phonon at Γ without LO–TO splitting: PET-OMat, harmonic, on a structure that the potential relaxed and DFT didn't"], "in_general": "The potential, and not DFT, relaxes the crystal. Force constants come from moving each atom in a supercell. A potential has no electric fields or spins, so the LO–TO splitting is missing. In PET-MAD, 14 of 217 non-magnetic crystals known at room temperature have imaginary modes, and nine in ten of the stable ones' entropies lie within 8% of measured ones (CRC Handbook; Robie and Hemingway, 1995). The potential gives the forces, and no DFT is run. Our own scripts relax the crystal, and find the force constants and frequencies at the calculated wavevectors. phonopy interpolates, and the scripts sum over its modes."}, "notes": ["Dispersion: every mode's frequency in cm⁻¹ along three lines from Γ, in the reciprocal axes of the conventional cell, up to the wave that doubles the primitive cell. A point with * is interpolated."], "caution": "Some of these results are doubtful; see the notes after them.", "structure": {"cell": {"a": 4.611, "b": 5.674, "c": 4.918, "beta": 89.97}, "sites": [["Ni", "2e", 0, 0.1581, 0.25], ["W", "2f", 0.5, 0.6799, 0.25], ["O", "4g", 0.2421, 0.1227, 0.5967], ["O", "4g", 0.2809, 0.392, 0.068]], "relaxed_in": "r²SCAN+U (U = 2.4 eV on Ni and 3 eV on W)", "starting_structure": "a measured one from the Crystallography Open Database"}, "values": {"has_no_imaginary_phonon_by_a_learned_potential": true, "lowest_optical_phonon_at_Γ_(negative_if_imaginary)_by_a_learned_potential_in_cm⁻¹": 113, "highest_phonon_at_Γ_without_the_LO_shift_by_a_learned_potential_in_cm⁻¹": 846, "lowest_phonon_among_the_waves_that_double_the_cell_(negative_if_imaginary)_by_a_learned_potential_in_cm⁻¹": 70, "most_imaginary_phonon_(negative_or_0_if_there_is_none)_by_a_learned_potential_in_cm⁻¹": 0, "top_of_the_phonon_spectrum_by_a_learned_potential_in_cm⁻¹": 862, "mean_phonon_frequency_by_a_learned_potential_in_cm⁻¹": 379, "ratio_of_the_lowest_phonon_gap's_upper_edge_to_its_lower_(1_if_there_is_no_gap)_by_a_learned_potential": 1, "zero-point_energy_by_a_learned_potential_in_meV_per_atom": 70.4, "vibrational_entropy_at_298_K_by_a_learned_potential_in_J/(K·mol_of_atoms)": 18.4, "harmonic_heat_capacity_at_298_K_by_a_learned_potential_in_J/(K·mol_of_atoms)": 18.6}, "notes_on_the_results": {"notes": ["Harmonic phonons in the learned potential PET-OMat, which learned PBE, from moving each atom in a supercell at least 13 Å across. The potential itself relaxed the crystal, to 11.21 Å³ per atom, and every value here is for that structure, which DFT didn't relax. The potential has no electric fields, so a polar insulator's LO–TO splitting is missing, and the top of its spectrum may be too low. PET-OMat learned the oxides and fluorides of Ni and W with a Hubbard U. PET-OMat takes no spins as input, and learned mostly from parallel ones.", "Stability: no mode is imaginary at the wavevectors that were calculated. Between them the interpolation dips to 12i cm⁻¹ in a few modes, which is probably its own error.", "At Γ the optical modes are at 113, 146, 169, 174, 194, 200, 208, 212, 223, 259, 278, 279, 292, 304, 310, 321, 338, 357, 374, 403, 438, 459, 502, 507, 534, 536, 635, 642, 661, 713, 746, 808 and 846 cm⁻¹. The whole spectrum's top is 862 cm⁻¹.", "On the zone's boundary, where a wave doubles the cell, the lowest mode at each point is 70 cm⁻¹ at q = (0, 1/2, 0), 87 cm⁻¹ at q = (1/2, 0, 0), 88 cm⁻¹ at q = (0, 0, 1/2), 91 cm⁻¹ at q = (1/2, 1/2, 0), 99 cm⁻¹ at q = (1/2, 0, 1/2), 99 cm⁻¹ at q = (0, 1/2, 1/2) and 104 cm⁻¹ at q = (1/2, 1/2, 1/2). The softest has 71% of its kinetic energy on W, 19% on Ni and 10% on O, and moves the atoms mostly along a. Here q is in the reciprocal axes of the conventional cell.", "The spectrum has no gap wider than 6 cm⁻¹.", "The mean frequency is 379 cm⁻¹. By element it is 202 for Ni, 194 for W and 469 for O. At 298 K the root-mean-square displacement along one axis, averaged over all directions, is 0.075 Å for Ni, 0.063 Å for W and 0.080 Å for O. No displacement here counts as a value, and each may be far off, since they rest on the longest waves, which the interpolation makes too soft.", "The zero-point energy is 70.4 meV per atom, and the vibrational free energy, with it, is 45 meV per atom at 298 K, −37 at 600 K and −201 at 1000 K. At 298 K the entropy is 18.4 and the heat capacity at constant volume 18.6 J/(K·mol of atoms), which is 75% of 3R. These leave out anharmonicity, thermal expansion and any part of the electrons or spins.", "Along (ζ, 0, 0), ζ = 0: 0 (×3), 113, 146, 169, 174, 194, 200, 208, 212, 223, 259, 278, 279, 292, 304, 310, 321, 338, 357, 374, 403, 438, 459, 502, 507, 534, 536, 635, 642, 661, 713, 746, 808, 846; ζ = 1/4*: 43, 46, 86, 120, 148, 175, 178, 184, 207, 209, 212, 225, 266, 271, 281, 294, 307, 309, 313, 338, 359, 395, 398, 442, 461, 481, 510, 536, 569, 634, 653, 659, 728, 770, 819, 851; ζ = 1/2: 87, 96, 102, 138, 143, 164, 178, 184, 189, 217, 218, 229, 252, 267, 279, 284, 289, 302, 332, 339, 350, 404, 412, 443, 451, 457, 510, 538, 591, 635, 642, 665, 715, 822, 822, 858.", "Along (0, ζ, 0), ζ = 0: as above; ζ = 1/4*: 32, 49, 81, 107, 141, 155, 180, 202, 206, 217, 218, 223, 257, 272, 282, 292, 307, 317, 317, 357, 367, 386, 400, 438, 451, 497, 524, 535, 538, 644, 665, 676, 712, 744, 821, 854; ζ = 1/2: 70, 77, 93, 123, 124, 170, 181, 195, 201, 206, 232, 234, 253, 268, 287, 297, 301, 305, 340, 347, 381, 388, 408, 438, 448, 489, 530, 538, 540, 645, 669, 714, 726, 741, 843, 855.", "Along (0, 0, ζ), ζ = 0: as above; ζ = 1/4*: 47, 51, 100, 122, 144, 158, 160, 178, 206, 209, 233, 236, 249, 263, 277, 282, 306, 321, 346, 350, 375, 377, 402, 435, 462, 490, 511, 532, 601, 632, 648, 661, 733, 757, 822, 834; ζ = 1/2: 88 (×2), 117 (×2), 146 (×2), 192 (×2), 198 (×2), 234 (×2), 243 (×2), 268 (×2), 316 (×2), 355 (×2), 372 (×2), 427 (×2), 473 (×2), 522 (×2), 637 (×2), 659 (×2), 777 (×2), 827 (×2)."], "on_the_method": {"caveats": ["Stability: no mode is imaginary at the wavevectors that were calculated. Between them the interpolation dips to 12i cm⁻¹ in a few modes, which is probably its own error."]}}, "run_times": {"this_calculation": ["The learned potential PET-OMat, relaxation, and finite-displacement phonons in a supercell (192 atoms, 72 displacements): 33 s on 4 vCPUs (Intel Xeon).", "phonopy, phonon spectrum and thermal properties from given force constants (12 atoms): 2 s on 4 vCPUs (AMD EPYC).", "phonopy, phonon dispersion from given force constants (12 atoms): 1 s on 4 vCPUs (AMD EPYC).", "Together these used 2.4 vCPU-minutes."]}}